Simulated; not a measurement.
{"formula": "Ba2Pt4AuSn3", "space_group": "P-4m2", "property": "plasma frequency and Fermi velocity", "method": {"name": "r²SCAN", "program": "The DFT code and BoltzTraP2 26.3.1", "known_error": "In our tests on 28 metals, its plasma frequencies missed the measured ones by 13% in the median and were mostly too high, most of all in the magnets Fe and FeSn, at 1.7 and 2.6 times the measured."}, "notes": ["BoltzTraP2 interpolated the bands from 105 irreducible k-points. The sums over the Fermi surface are at 300 K, without spin–orbit coupling. The plasma frequency is Drude's, unscreened. All electrons are taken to have one mean free path λ, which isn't calculated. Correlations that make electrons heavier are left out."], "structure": {"cell": {"a": 4.754, "c": 10.607}, "sites": [["Ba", "2g", 0, 0.5, 0.2539], ["Pt", "1a", 0, 0, 0], ["Pt", "1b", 0.5, 0.5, 0], ["Pt", "2g", 0, 0.5, 0.6311], ["Au", "1c", 0.5, 0.5, 0.5], ["Sn", "1d", 0, 0, 0.5], ["Sn", "2g", 0, 0.5, 0.8815]], "relaxed_in": "r²SCAN", "starting_structure": "a calculated one from the Alexandria database"}, "values": {"plasma_frequency_eV": 4.21, "rms_fermi_velocity_1e5_m_per_s": 5.77, "resistivity_times_mean_free_path_1e-16_ohm_m2": 16.6, "lowest_plasma_frequency_eV": 2.6, "highest_plasma_frequency_eV": 4.81, "resistivity_times_mean_free_path_along_best_axis_1e-16_ohm_m2": 12.7, "resistivity_times_mean_free_path_along_worst_axis_1e-16_ohm_m2": 42.6}, "ground_state": {"method": "r²SCAN", "program": "dft", "energy_above_hull_meV_per_atom": 41, "magnetic_order": "none"}, "notes_on_the_results": {"notes": ["The plasma frequency is 4.81 eV in the ab plane and 2.60 along c, with a root mean square of 4.21. On their own k-mesh, these sums have 0.49 states per eV and atom at the Fermi level.", "The resistivity times λ is 12.7 × 10⁻¹⁶ Ω m² in the ab plane and 42.6 along c, with a harmonic mean of 16.6."]}, "run_times": {"this_property": ["r²SCAN single point with band energies (10 atoms, 192 k-points, bands at 40 k-points): 35 s on 4 vCPUs (AMD EPYC).", "r²SCAN single point with band energies, 2 runs (10 atoms, 192 k-points): 18 s (bands at 105 k-points) and 41 s (bands at 320 k-points) on 16 vCPUs (AMD EPYC).", "BoltzTraP2, band interpolation and Boltzmann transport, 2 runs (10 atoms, 7 bands): 5 s (40 irreducible k-points) and 6 s (105 irreducible k-points) on 4 vCPUs (AMD EPYC).", "Together these used 19 vCPU-minutes."]}}